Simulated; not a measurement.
{"formula": "Li2Co(CO3)(SO4)", "space_group": "P2_1/m", "property": "Bader charges", "method": {"name": "r²SCAN+U (U = 2.3 eV on Co), with Bader's analysis of the density", "program": "our DFT code", "known_error": "In our tests on over 100 crystals, our DFT code's and VASP's mean charges of an element differed by 0.01 e in the median, and by about 0.3 e at most, in perchlorates, where our DFT code's match a calculation with all the electrons."}, "notes": ["Sites are numbered by element in the order of the structure's list, and are given only where an element's atoms differ by 0.05 e or more.", "A Bader charge is not an oxidation state: in a salt it's usually smaller, and in an alloy it also counts how the atoms share the space.", "Our own script averages the atoms' charges, and gives any maximum of the density on a bond between two like atoms of a non-metal or metalloid to those atoms.", "The remaining notes are on the crystal's structure and ground state.", "In our tests on oxides, the gap in r²SCAN with a U missed measured ones by 0.5 eV on average, and was about as often too wide as too narrow.", "r²SCAN+U can choose the wrong magnetic order, or give one to a crystal that really has none."], "values": {"mean_charges_e": {"Li": 0.92, "Co": 1.47, "C": 2.36, "S": 4.11, "O": -1.4}, "charges_of_unlike_sites_e": {"O1": -1.44, "O2": -1.32, "O3": -1.42, "O4": -1.37, "O5": -1.34, "O6": -1.44}, "mean_basin_volumes_Å3": {"Li": 3.6, "Co": 9.5, "C": 3.5, "S": 3.4, "O": 16.0}}, "structure": {"cell": {"a": 4.877, "b": 6.347, "c": 8.879, "beta": 96.83}, "sites": [["Li", "4f", 0.2107, 0.015, 0.3215], ["Co", "2e", 0.7633, 0.25, 0.148], ["C", "2e", 0.7219, 0.25, 0.4286], ["S", "2e", 0.2454, 0.25, 0.9077], ["O", "2e", 0.1425, 0.25, 0.0565], ["O", "2e", 0.5125, 0.25, 0.3218], ["O", "2e", 0.5518, 0.25, 0.9321], ["O", "2e", 0.6882, 0.25, 0.5676], ["O", "2e", 0.9635, 0.25, 0.3821], ["O", "4f", 0.1463, 0.0641, 0.8164]], "relaxed_in": "r²SCAN+U (U = 2.3 eV on Co)", "starting_structure": "a calculated one from the Materials Project"}, "ground_state": {"method": "r²SCAN+U", "program": "our DFT code", "energy_above_hull_meV_per_atom": 76, "magnetic_order": "antiferromagnetic"}, "run_times": {"this_property": ["Our DFT code, r²SCAN+U single point with Bader charges (48 atoms, 72 k-points, spin-polarised): 86 s on 16 vCPUs (Intel Xeon)."]}}